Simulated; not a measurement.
{"material": "NiGe on O-terminated diamond(111)", "family": "contacts to diamond", "design": {"semiconductor": "diamond", "face": "(111)", "contact": "NiGe", "termination": "O"}, "name": "NiGe on O-terminated diamond(111)", "semiconductor": "diamond", "semiconductor_face": "(111)", "contact": "NiGe", "contact_structure": "MnP type", "contact_space_group": "Pnma", "spin": "none, so any magnetic order is left out", "terminating_element": "O", "segregated_element": null, "method": "Periodic cells of alternating semiconductor and contact, each with two interfaces and its own orientation of the contact, which takes the strain. The learned potential PET-MAD chose each cell's endings and arrangement. Our DFT code then relaxed all but the semiconductor's middle in r²SCAN (PAW, 480 eV). A barrier joins r²SCAN's Fermi level to the bulk's HSE06 band edges through the electrostatic potential in that middle, with spin–orbit coupling in the valence edge. It and the interface energy are means of the cell's two interfaces. The interface energy is against the bulk semiconductor and the strained contact, whose strain energy is the learned potential's, at the chemical potentials given, which are in the middle of any range that is left free, and against the pure element for any added atoms. That with no reservoir has each cell at the potentials that favour it least, of those that the two crystals allow. A relaxation has settled once its forces are under 0.12 eV/Å and the next step promises under 0.03 eV, or once they are under 0.35 eV/Å and two steps have gained under 0.03 eV.", "check_against_measurements": {"summary": "This method failed its comparison with measurements on such contacts. Against published hole barriers of 38 contacts on bare or terminated diamond, it was 0.62 eV off (root mean square), and 0.31 eV too high on average. The difference between two contacts or terminations was 0.66 eV off, which ties with the 0.67 eV of predicting none. Compounds and interface energies are unchecked. That comparison came before terminated faces were made to keep their order, and a rerun of most of those cases was no better. The calculated gap is 5.30 eV, against a measured 5.47 (as quoted by Baumann and Nemanich, Journal of Applied Physics 83, 2072, 1998). So these values are this method's, and aren't known to be a real contact's.", "properties": {}}, "notes": ["with one cell, the barrier is that of the arrangement found, and another search could give a different one", "the interface energy includes the added atoms' binding, against their own gas or crystal, so it can be negative", "every interface is clean and at 0 K; the search lets the outer 3 to 4 Å of each crystal mix, which for a reactive metal can take up most or all of the contact, as that may be only 11 Å thick", "the search is short and can miss the lowest arrangement, and the barriers have no image lowering or band bending", "the k-mesh is shifted to leave out the zone's centre, so states at a band's very edge aren't sampled; a negative barrier means that the Fermi level lies in the band, and its size is rough", "VASP supplied the band edges' small steps from the k-mesh to the true extrema, and the spin–orbit shift", "each face has one terminating atom for each of its outer atoms, and the search favoured arrangements that keep that layer on it under the contact"], "electron_barrier_eV": 3.88, "hole_barrier_eV": 1.42, "hse06_band_gap_eV": 5.3, "interface_energy_J_per_m2": -2.42, "interface_energy_with_no_reservoir_J_per_m2": -2.2, "values_are": "means over the cells", "cells_without_a_result": 0, "barrier_standard_error_eV": 0.52, "barrier_standard_error_is": "from the 0.52 eV by which such a contact's cells usually scatter", "chemical_potentials_against_the_elements_eV": {"C": 0.0, "Ni": -0.26, "Ge": -0.26}, "cells": [{"contact_face": "(100)", "contact_strains_percent": [-0.6, -3.5], "area_angstrom2": 38.4, "formula": "C154Ge24Ni20O14", "electron_barrier_eV": 3.88, "hole_barrier_eV": 1.42, "interface_energy_J_per_m2": -2.42, "k_mesh": [6, 6, 1], "largest_force_eV_per_angstrom": 0.17, "relaxation_settled": true, "thickest_mixed_layer_angstrom": 0.0, "contact_atoms": 44, "contact_atoms_over_3.6_angstrom_from_the_semiconductors": 36, "structure_from_the_learned_potential": {"lattice_angstrom": [[-1.259, 6.541, 0.0], [-5.035, -4.361, 0.0], [1.855, 4.033, 40.367]], "species": ["Ge", "Ge", "Ni", "Ni", "Ni", "Ni", "Ge", "Ge", "Ge", "Ge", "O", "O", "O", "O", "O", "O", "O", "C", "C", "C", "C", "C", "C", "C", "C", "C", "C", "C", "C", "C", "C", "C", "C", "C", "C", "C", "C", "C", "C", "C", "C", "C", "C", "C", "C", "C", "C", "C", "C", "C", "C", "C", "C", "C", "C", "C", "C", "C", "C", "C", "C", "C", "C", "C", "C", "C", "C", "C", "C", "C", "C", "C", "C", "C", "C", "C", "C", "C", "C", "C", "C", "C", "C", "C", "C", "C", "C", "C", "C", "C", "C", "C", "C", "C", "C", "C", "C", "C", "C", "C", "C", "C", "C", "C", "C", "C", "C", "C", "C", "C", "C", "C", "C", "C", "C", "C", "C", "C", "C", "C", "C", "C", "C", "C", "C", "C", "C", "C", "C", "C", "C", "C", "C", "C", "C", "C", "C", "C", "C", "C", "C", "C", "C", "C", "C", "C", "C", "C", "C", "C", "C", "C", "C", "C", "C", "C", "C", "C", "C", "C", "C", "C", "C", "C", "C", "C", "C", "C", "C", "C", "C", "O", "O", "O", "O", "O", "O", "O", "Ge", "Ge", "Ge", "Ge", "Ni", "Ni", "Ni", "Ni", "Ge", "Ge", "Ge", "Ge", "Ni", "Ni", "Ni", "Ni", "Ge", "Ge", "Ge", "Ge", "Ni", "Ni", "Ni", "Ni", "Ge", "Ge", "Ge", "Ge", "Ni", "Ni", "Ni", "Ni", "Ge", "Ge"], "cartesian_positions_angstrom": [[-1.307, 6.094, -15.732], [-3.688, 3.939, -15.672], [-2.228, -0.433, -14.839], [-2.218, 2.276, -14.783], [-4.606, -2.691, -14.758], [-4.886, 0.081, -14.761], [-4.514, 2.191, -13.509], [-1.486, 3.752, -13.091], [-1.167, 0.772, -13.11], [-3.639, -0.894, -13.023], [-6.261, 2.138, -11.986], [-3.679, 2.167, -11.936], [-5.021, -0.023, -11.93], [-1.239, 2.217, -11.93], [-2.601, 4.435, -11.926], [-3.774, -2.254, -11.912], [-2.501, 0.05, -11.903], [-6.287, 2.183, -10.566], [-3.779, 2.186, -10.557], [-2.518, 4.369, -10.537], [-3.77, -2.174, -10.526], [-1.254, 2.189, -10.512], [-2.514, 0.012, -10.495], [-5.033, -0.011, -10.505], [-5.033, 2.913, -10.03], [-1.258, 5.093, -10.024], [-1.249, 0.731, -10.016], [-2.513, 2.913, -10.013], [-3.776, 0.73, -10.004], [-2.515, -1.446, -10.005], [-5.028, -1.454, -9.993], [-5.033, 2.912, -8.479], [-1.253, 5.093, -8.472], [-1.248, 0.729, -8.468], [-2.514, 2.911, -8.466], [-3.776, 0.732, -8.461], [-2.515, -1.447, -8.469], [-5.033, -1.45, -8.46], [-2.512, 1.455, -7.953], [-1.254, 3.64, -7.951], [-5.032, 1.462, -7.956], [-5.03, -2.904, -7.949], [-1.255, -0.725, -7.952], [-3.773, 3.639, -7.958], [-3.775, -0.724, -7.95], [-5.029, -2.906, -6.409], [-1.256, -0.727, -6.41], [-1.258, 3.634, -6.415], [-2.511, 1.454, -6.41], [-3.773, 3.634, -6.416], [-5.031, 1.457, -6.416], [-3.777, -0.724, -6.414], [-3.771, -2.177, -5.902], [-2.512, 4.36, -5.901], [-1.255, 6.541, -5.903], [-1.253, 2.184, -5.899], [-3.771, 2.182, -5.903], [-2.518, 0.0, -5.899], [-5.037, 0.003, -5.906], [-3.776, -2.181, -4.363], [0.004, -0.0, -4.364], [-2.516, 4.364, -4.362], [-1.259, 2.183, -4.358], [-2.515, 0.001, -4.356], [-5.03, 0.002, -4.367], [-3.775, 2.185, -4.364], [-5.032, -1.451, -3.853], [-1.254, 5.087, -3.854], [-3.776, 0.734, -3.852], [-5.034, 2.908, -3.849], [-1.252, 0.728, -3.848], [-2.519, 2.912, -3.85], [-2.516, -1.457, -3.851], [-5.036, -1.454, -2.313], [-1.259, 5.088, -2.313], [-3.777, 0.727, -2.313], [-5.036, 2.907, -2.313], [-1.259, 0.727, -2.313], [-2.518, 2.907, -2.313], [-2.518, -1.454, -2.313], [-3.777, -0.727, -1.799], [-5.036, 1.454, -1.799], [-2.518, 1.454, -1.799], [-3.777, 3.634, -1.799], [-5.036, -2.907, -1.799], [-1.259, 3.634, -1.799], [-1.259, -0.727, -1.799], [-3.777, -0.727, -0.257], [-5.036, 1.454, -0.257], [-2.518, 1.454, -0.257], [-3.777, 3.634, -0.257], [-5.036, -2.907, -0.257], [-1.259, 3.634, -0.257], [-1.259, -0.727, -0.257], [-2.518, 0.0, 0.257], [-3.777, 2.18, 0.257], [-1.259, 2.18, 0.257], [-2.518, 4.361, 0.257], [-3.777, -2.18, 0.257], [-5.036, 0.0, 0.257], [-1.259, 6.541, 0.257], [-2.518, 0.0, 1.799], [-3.777, 2.18, 1.799], [-1.259, 2.18, 1.799], [-2.518, 4.361, 1.799], [-3.777, -2.18, 1.799], [-5.036, 0.0, 1.799], [-1.259, 6.541, 1.799], [-1.259, 0.727, 2.313], [-2.518, 2.907, 2.313], [-5.036, -1.454, 2.313], [-1.259, 5.088, 2.313], [-2.518, -1.454, 2.313], [-3.777, 0.727, 2.313], [-5.036, 2.907, 2.313], [-1.256, 0.726, 3.854], [-2.517, 2.904, 3.852], [-5.036, -1.456, 3.848], [-1.26, 5.087, 3.853], [-2.519, -1.458, 3.854], [-3.78, 0.727, 3.853], [-5.037, 2.907, 3.852], [-3.777, 3.631, 4.368], [-2.519, 1.451, 4.368], [-5.033, -2.905, 4.369], [-3.778, -0.727, 4.364], [-5.037, 1.455, 4.37], [-1.258, 3.631, 4.364], [-1.262, -0.729, 4.368], [-5.034, -2.91, 5.908], [-3.779, 3.634, 5.906], [-2.518, 1.447, 5.908], [-3.774, -0.728, 5.907], [-5.035, 1.453, 5.911], [-1.261, -0.73, 5.906], [-1.258, 3.626, 5.903], [-0.004, -0.002, 6.421], [-2.516, 4.357, 6.416], [-5.038, -0.002, 6.422], [-1.258, 2.173, 6.416], [-3.773, 2.18, 6.418], [-3.776, -2.182, 6.42], [-2.514, -0.003, 6.422], [-3.777, 2.173, 7.955], [-5.036, -4.368, 7.961], [-2.517, 4.356, 7.955], [-3.778, -2.186, 7.961], [-2.515, -0.006, 7.961], [-5.032, -0.008, 7.964], [-1.258, 2.173, 7.953], [-2.518, 2.902, 8.461], [-3.772, 0.72, 8.468], [-1.261, 5.08, 8.474], [-5.035, 2.9, 8.471], [-1.259, 0.724, 8.475], [-2.517, -1.456, 8.478], [-5.036, -1.461, 8.476], [-2.522, 2.904, 9.996], [-5.037, 2.896, 10.007], [-3.771, 0.721, 10.012], [-5.033, -1.462, 10.024], [-1.262, 5.077, 10.019], [-1.259, 0.715, 10.023], [-2.516, -1.464, 10.027], [-5.037, 1.438, 10.497], [-1.262, 3.62, 10.51], [-2.518, 1.461, 10.508], [-3.782, 3.624, 10.525], [-5.034, -2.92, 10.538], [-3.766, -0.733, 10.563], [-1.259, -0.737, 10.558], [-5.06, 1.409, 11.908], [-3.77, 3.708, 11.91], [-4.95, -2.985, 11.93], [-1.277, 3.59, 11.931], [-3.855, -0.713, 11.94], [-2.542, 1.476, 11.935], [-1.284, -0.691, 11.959], [-3.952, 2.36, 13.023], [-1.411, 5.044, 13.088], [-1.071, 2.035, 13.069], [-3.214, -0.726, 13.6], [-2.711, 1.423, 14.772], [-3.003, 4.177, 14.765], [-5.413, -0.85, 14.784], [-5.401, 1.891, 14.832], [-3.912, -2.493, 15.707], [-1.284, -0.254, 15.73], [-4.407, 0.681, 16.455], [-1.984, 2.98, 16.472], [-5.915, 2.456, 17.439], [-3.454, 4.678, 17.401], [-4.882, -1.355, 17.507], [-2.313, 0.873, 17.5], [-1.322, 4.748, 18.496], [-3.813, 2.583, 18.5], [-3.196, -0.702, 19.141], [-0.663, 1.458, 19.161], [-5.482, 1.941, 20.161], [-2.973, 4.134, 20.16], [-5.315, -0.798, 20.213], [-2.793, 1.373, 20.211], [-1.309, -0.329, 21.233], [-3.846, -2.495, 21.208], [-4.441, 0.754, 21.882], [-1.955, 2.926, 21.872], [-5.91, 2.502, 22.866], [-3.457, 4.635, 22.87], [-4.891, -1.319, 22.932], [-2.303, 0.837, 22.976], [-1.361, 4.82, 23.907], [-3.782, 2.537, 23.914]]}, "structure_relaxed_in_r2scan": {"lattice_angstrom": [[-1.259, 6.541, 0.0], [-5.035, -4.361, 0.0], [1.988, 3.998, 40.349]], "species": ["Ge", "Ge", "Ni", "Ni", "Ni", "Ni", "Ge", "Ge", "Ge", "Ge", "O", "O", "O", "O", "O", "O", "O", "C", "C", "C", "C", "C", "C", "C", "C", "C", "C", "C", "C", "C", "C", "C", "C", "C", "C", "C", "C", "C", "C", "C", "C", "C", "C", "C", "C", "C", "C", "C", "C", "C", "C", "C", "C", "C", "C", "C", "C", "C", "C", "C", "C", "C", "C", "C", "C", "C", "C", "C", "C", "C", "C", "C", "C", "C", "C", "C", "C", "C", "C", "C", "C", "C", "C", "C", "C", "C", "C", "C", "C", "C", "C", "C", "C", "C", "C", "C", "C", "C", "C", "C", "C", "C", "C", "C", "C", "C", "C", "C", "C", "C", "C", "C", "C", "C", "C", "C", "C", "C", "C", "C", "C", "C", "C", "C", "C", "C", "C", "C", "C", "C", "C", "C", "C", "C", "C", "C", "C", "C", "C", "C", "C", "C", "C", "C", "C", "C", "C", "C", "C", "C", "C", "C", "C", "C", "C", "C", "C", "C", "C", "C", "C", "C", "C", "C", "C", "C", "C", "C", "C", "C", "C", "O", "O", "O", "O", "O", "O", "O", "Ge", "Ge", "Ge", "Ge", "Ni", "Ni", "Ni", "Ni", "Ge", "Ge", "Ge", "Ge", "Ni", "Ni", "Ni", "Ni", "Ge", "Ge", "Ge", "Ge", "Ni", "Ni", "Ni", "Ni", "Ge", "Ge", "Ge", "Ge", "Ni", "Ni", "Ni", "Ni", "Ge", "Ge"], "cartesian_positions_angstrom": [[-1.332, 6.062, -15.67], [-3.717, 3.982, -15.602], [-2.231, -0.392, -14.85], [-2.28, 2.283, -14.802], [-4.665, -2.711, -14.778], [-4.897, 0.065, -14.789], [-4.446, 2.211, -13.565], [-1.469, 3.732, -13.09], [-1.14, 0.74, -13.079], [-3.633, -0.893, -13.03], [-6.252, 2.137, -11.967], [-3.689, 2.165, -11.948], [-5.021, -0.027, -11.937], [-1.238, 2.203, -11.934], [-2.598, 4.429, -11.94], [-3.781, -2.254, -11.918], [-2.497, 0.038, -11.908], [-6.294, 2.177, -10.56], [-3.792, 2.183, -10.574], [-2.519, 4.364, -10.551], [-3.776, -2.176, -10.533], [-1.26, 2.185, -10.516], [-2.52, 0.007, -10.5], [-5.038, -0.012, -10.517], [-5.041, 2.91, -10.034], [-1.261, 5.086, -10.026], [-1.257, 0.727, -10.024], [-2.526, 2.908, -10.03], [-3.785, 0.729, -10.022], [-2.517, -1.453, -10.013], [-5.037, -1.455, -10.003], [-5.038, 2.906, -8.484], [-1.26, 5.087, -8.479], [-1.259, 0.727, -8.48], [-2.521, 2.908, -8.483], [-3.781, 0.73, -8.48], [-2.519, -1.456, -8.475], [-5.035, -1.454, -8.47], [-2.52, 1.455, -7.966], [-1.26, 3.633, -7.962], [-5.037, 1.454, -7.966], [-5.037, -2.908, -7.965], [-1.26, -0.728, -7.966], [-3.778, 3.631, -7.966], [-3.776, -0.725, -7.96], [-5.035, -2.908, -6.424], [-1.259, -0.726, -6.424], [-1.262, 3.637, -6.421], [-2.518, 1.455, -6.423], [-3.778, 3.632, -6.424], [-5.041, 1.452, -6.424], [-3.776, -0.729, -6.421], [-3.777, -2.183, -5.907], [-2.521, 4.362, -5.91], [-1.261, 6.542, -5.908], [-1.258, 2.181, -5.912], [-3.78, 2.178, -5.913], [-2.518, 0.0, -5.91], [-5.034, -0.001, -5.909], [-3.777, -2.179, -4.366], [-0.002, -0.0, -4.367], [-2.517, 4.36, -4.368], [-1.261, 2.18, -4.37], [-2.52, 0.0, -4.369], [-5.035, -0.0, -4.367], [-3.779, 2.182, -4.371], [-5.038, -1.455, -3.854], [-1.258, 5.087, -3.854], [-3.776, 0.729, -3.854], [-5.037, 2.907, -3.854], [-1.261, 0.726, -3.854], [-2.519, 2.906, -3.854], [-2.516, -1.454, -3.855], [-5.036, -1.454, -2.313], [-1.259, 5.088, -2.313], [-3.777, 0.727, -2.313], [-5.036, 2.907, -2.313], [-1.259, 0.727, -2.313], [-2.518, 2.907, -2.313], [-2.518, -1.454, -2.313], [-3.777, -0.727, -1.799], [-5.036, 1.454, -1.799], [-2.518, 1.454, -1.799], [-3.777, 3.634, -1.799], [-5.036, -2.907, -1.799], [-1.259, 3.634, -1.799], [-1.259, -0.727, -1.799], [-3.777, -0.727, -0.257], [-5.036, 1.454, -0.257], [-2.518, 1.454, -0.257], [-3.777, 3.634, -0.257], [-5.036, -2.907, -0.257], [-1.259, 3.634, -0.257], [-1.259, -0.727, -0.257], [-2.518, 0.0, 0.257], [-3.777, 2.18, 0.257], [-1.259, 2.18, 0.257], [-2.518, 4.361, 0.257], [-3.777, -2.18, 0.257], [-5.036, 0.0, 0.257], [-1.259, 6.541, 0.257], [-2.518, 0.0, 1.799], [-3.777, 2.18, 1.799], [-1.259, 2.18, 1.799], [-2.518, 4.361, 1.799], [-3.777, -2.18, 1.799], [-5.036, 0.0, 1.799], [-1.259, 6.541, 1.799], [-1.259, 0.727, 2.313], [-2.518, 2.907, 2.313], [-5.036, -1.454, 2.313], [-1.259, 5.088, 2.313], [-2.518, -1.454, 2.313], [-3.777, 0.727, 2.313], [-5.036, 2.907, 2.313], [-1.262, 0.727, 3.854], [-2.519, 2.908, 3.854], [-5.038, -1.454, 3.855], [-1.258, 5.088, 3.854], [-2.518, -1.452, 3.854], [-3.777, 0.725, 3.854], [-5.035, 2.908, 3.854], [-3.776, 3.636, 4.37], [-2.519, 1.454, 4.369], [-5.036, -2.909, 4.367], [-3.778, -0.729, 4.369], [-5.034, 1.454, 4.368], [-1.26, 3.635, 4.369], [-1.258, -0.727, 4.368], [-5.036, -2.908, 5.909], [-3.778, 3.634, 5.912], [-2.518, 1.454, 5.91], [-3.777, -0.728, 5.91], [-5.038, 1.452, 5.909], [-1.261, -0.724, 5.909], [-1.259, 3.635, 5.911], [-0.001, -0.0, 6.423], [-2.519, 4.364, 6.422], [-5.035, -0.002, 6.425], [-1.256, 2.18, 6.424], [-3.779, 2.178, 6.421], [-3.778, -2.181, 6.426], [-2.519, 0.0, 6.426], [-3.777, 2.179, 7.96], [-5.038, -4.358, 7.964], [-2.52, 4.364, 7.962], [-3.774, -2.179, 7.968], [-2.517, -0.002, 7.968], [-5.037, -0.001, 7.968], [-1.26, 2.181, 7.966], [-2.52, 2.91, 8.471], [-3.774, 0.724, 8.477], [-1.263, 5.09, 8.478], [-5.036, 2.907, 8.476], [-1.261, 0.727, 8.482], [-2.517, -1.452, 8.489], [-5.032, -1.456, 8.481], [-2.516, 2.909, 10.004], [-5.038, 2.908, 10.014], [-3.77, 0.725, 10.02], [-5.027, -1.454, 10.028], [-1.259, 5.086, 10.022], [-1.26, 0.728, 10.03], [-2.516, -1.454, 10.037], [-5.034, 1.447, 10.501], [-1.257, 3.629, 10.515], [-2.519, 1.466, 10.518], [-3.778, 3.631, 10.531], [-5.036, -2.911, 10.551], [-3.765, -0.726, 10.578], [-1.257, -0.726, 10.559], [-5.062, 1.414, 11.91], [-3.772, 3.707, 11.915], [-4.961, -2.973, 11.941], [-1.282, 3.612, 11.934], [-3.868, -0.708, 11.952], [-2.537, 1.483, 11.938], [-1.304, -0.679, 11.962], [-3.94, 2.355, 13.032], [-1.397, 5.076, 13.078], [-1.068, 2.079, 13.082], [-3.154, -0.748, 13.586], [-2.686, 1.406, 14.793], [-2.932, 4.173, 14.781], [-5.321, -0.829, 14.803], [-5.357, 1.856, 14.851], [-3.874, -2.522, 15.616], [-1.224, -0.24, 15.668], [-4.351, 0.672, 16.471], [-1.91, 2.957, 16.463], [-5.856, 2.441, 17.428], [-3.384, 4.673, 17.366], [-4.792, -1.384, 17.473], [-2.248, 0.856, 17.478], [-1.248, 4.725, 18.486], [-3.744, 2.582, 18.479], [-3.117, -0.723, 19.132], [-0.587, 1.449, 19.147], [-5.402, 1.911, 20.144], [-2.883, 4.091, 20.165], [-5.242, -0.811, 20.211], [-2.728, 1.369, 20.189], [-1.234, -0.357, 21.222], [-3.765, -2.53, 21.207], [-4.361, 0.735, 21.87], [-1.866, 2.878, 21.874], [-5.852, 2.484, 22.88], [-3.36, 4.604, 22.872], [-4.791, -1.344, 22.926], [-2.222, 0.79, 22.989], [-1.256, 4.786, 23.879], [-3.7, 2.506, 23.893]]}}], "notes_on_the_results": {"notes": ["the search could add or remove atoms at the chemical potentials given, as if from a reservoir, and the interface energy includes what that gained; had the two crystals been their only source, with pure elements left over, the same cells would give −2.20 J/m², or less if those elements reacted in turn"]}, "run_times": ["structure search with the learned potential PET-MAD (212 atoms): 1,576 s on 16 vCPUs (AMD EPYC).", "r²SCAN relaxation in our DFT code (212 atoms): 611 s on 16 vCPUs (Intel Xeon).", "r²SCAN single point in our DFT code (212 atoms): 3,226 s on 16 vCPUs (Intel Xeon)."]}